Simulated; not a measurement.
{"formula": "Y3ONS2", "space_group": "C2/m", "property": "point defect", "of": {"defect": "interstitial H"}, "method": {"name": "HSE06 supercell at one k-point, with the atoms held where r²SCAN left them after a search in PBEsol, and corrected for its size", "program": "VASP 6.6.1, with our DFT code for the band gap and the permittivities, and pydefect 0.10.1 for the correction", "known_error": "Hydrogen's levels were 0.09 eV from measured ones on average in eight semiconductors, though in wide gaps it came out deep where a shallow state is also seen."}, "notes": ["Charges from +1 to −1 were calculated, in a supercell of 56 atoms whose images lie 9.5 Å apart. There, at one mean-value k-point, away from Γ, VASP relaxed 13 defect structures with PBEsol, and then, with r²SCAN, the best at each charge that the defect held. A relaxation stops, often at its first step in the second functional, once it is predicted to gain under 4 meV more in the first or 8 meV in the second, and that gain is counted. One that runs out of steps may have up to 50 meV left. The size correction (after Kumagai and Oba) uses a static permittivity of 12.4 to 14.9 by axis.", "Only its likeliest places were calculated, so a lower one may have been missed. Only the nearest neighbours are listed, so longer bonds may be left out.", "The remaining notes are on the crystal's structure and ground state.", "The gap in r²SCAN is typically 20 to 30% too narrow, by our tests."], "caution": "Some of these results are doubtful; see the notes after them.", "structure": {"cell": {"a": 15.134, "b": 3.825, "c": 9.522, "beta": 99.54}, "sites": [["Y", "4i", 0.0524, 0, 0.2625], ["Y", "4i", 0.1967, 0, 0.672], ["Y", "4i", 0.3895, 0, 0.0555], ["O", "4i", 0.4599, 0, 0.8613], ["N", "4i", 0.0951, 0, 0.8055], ["S", "4i", 0.2152, 0, 0.1519], ["S", "4i", 0.3648, 0, 0.5302]], "relaxed_in": "r²SCAN", "starting_structure": "a calculated one, made by putting other elements into a structure from the Materials Project or the Crystallography Open Database and relaxing it with the learned potential PET-OMat"}, "values": {"host_band_gap_eV": 3.24, "stable_charges": [1, -1], "transition_levels": [{"charges": "+1/-1", "above_valence_band_eV": 2.42, "below_conduction_band_eV": 0.82}]}, "ground_state": {"method": "r²SCAN", "program": "our DFT code", "energy_above_hull_meV_per_atom": 7, "magnetic_order": "none"}, "notes_on_the_results": {"notes": ["VASP then ran HSE06 on three of the defect's structures and on the perfect cell, with the atoms held. Those are the states that were stable in r²SCAN or might become so, and the hybrid hasn't tested any other charge. The valence-band top is the perfect cell's highest level, moved by r²SCAN's step from its k-point to the true top, and the gap of 3.2 eV is HSE06's by our DFT code.", "As the Fermi level rises through the gap, the defect's charge goes from +1 to −1. (+1/−1) lies 2.42 eV above the valence-band top and 0.82 eV below the conduction-band bottom. It takes more than one electron at once (negative U), and there the charge 0 lies 0.75 eV higher by a hydrogen-like estimate.", "Counting from the valence-band top, the study from r²SCAN's energies, in the same gap, has (+1/−1) at 2.33 eV.", "At a charge of +1, it has 1 N at 1.04 Å. At a charge of −1, it has 3 Y at 2.31 to 2.49 Å and 1 N at 2.74 Å.", "HSE06 often makes so wide a gap too narrow, by a few tenths of an eV or, in the widest, by over 2 eV, so levels may lie further from one edge or both than is given, and one just inside the true gap may be missed."]}, "run_times": {"this_property": ["Our DFT code, r²SCAN single point (14 atoms, 36 k-points): 8 s on 4 vCPUs (AMD EPYC).", "Our DFT code, HSE06 single point with band energies (14 atoms, 36 k-points, bands at 3 k-points): 80 s on 16 vCPUs (AMD EPYC).", "Our DFT code, r²SCAN single point with band energies (14 atoms, 81 k-points, bands at 4 k-points): 13 s on 4 vCPUs (AMD EPYC).", "Our DFT code, r²SCAN DFPT Γ-point phonons, permittivity and Born charges with their ground state (14 atoms, 60 k-points, further k-points of its own for the field's response): 60 s on 16 vCPUs (AMD EPYC).", "pydefect, finite-size charge corrections, 15 runs: 2 to 3 s each on 4 vCPUs, summing to 40 s.", "Its runs, timed or not, include those on the perfect crystal, and the semilocal search for the defect's structures."]}}